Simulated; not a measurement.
{"formula": "CuI", "space_group": "F-43m", "property": "relaxed structure and ground state", "method": {"name": "RPBE", "program": "dft", "in_general": "The crystal is relaxed with density functional theory in a plane-wave PAW code, using RPBE, a GGA functional, with spin. DFT starts from a learned potential's guess (PET-MAD or PET-OMat) where that lies near the starting structure, and from the starting structure too where the guess goes far. A few collinear magnetic orders are tried wherever a moment survives, and the relaxation keeps the starting symmetry unless such an order lowers it. All this is at 0 K, for perfectly ordered crystals, without zero-point energy, spin–orbit coupling, a Hubbard U or long-range dispersion forces.", "caveats": ["Spin–orbit coupling, which is left out, may narrow this gap. In our tests on 207 iodides, pooled over methods from PBE and r²SCAN to hybrids and G₀W₀, it took 0.2 eV off the gap in the median, and up to 0.5."]}, "values": {"volume_Å3_per_atom": 29.71, "density_g_per_cm3": 5.32, "formation_energy_eV_per_atom": -0.128, "band_gap_eV": 1.11, "least_direct_gap_eV": 1.11, "magnetic_order": "none"}, "structure": {"cell": {"a": 6.194}, "sites": [["Cu", "4a", 0, 0, 0], ["I", "4c", 0.25, 0.25, 0.25]], "relaxed_in": "RPBE", "starting_structure": "a measured one from the Crystallography Open Database", "before_relaxation": {"space_group": "F-43m", "cell": {"a": 6.054}, "sites": [["Cu", "4a", 0, 0, 0], ["I", "4c", 0.25, 0.25, 0.25]]}}, "measured": ["Measured at an unlisted temperature: a = 6.054 Å (Hull and Keen, Physical Review B, 1994; COD 9013920). The relaxed volume is 7.1% larger."], "notes_on_the_results": {"notes": ["Relaxed CuI: space group F-43m, 2 atoms in the primitive cell, 29.71 Å³ per atom, 5.32 g/cm³", "Neighbours: Cu has 4 I at 2.68 Å [CuI₄ tetrahedron]. I has 4 Cu at 2.68 Å.", "Formation energy: −0.128 eV per atom, from fcc Cu (space group Fm-3m) and solid I₂ (space group Cmce).", "Magnetism: no moments. No lower state came from starting with parallel or opposed spins.", "Band gap (RPBE): 1.11 eV, direct, at Γ. Spin–orbit coupling, which is left out, may narrow this gap. In our tests on 207 iodides, pooled over methods from PBE and r²SCAN to hybrids and G₀W₀, it took 0.2 eV off the gap in the median, and up to 0.5."]}, "run_times": {"this_calculation": ["RPBE single point, 5 runs: from 1 s (2 atoms, 128 k-points, light settings) to 5 s (2 atoms, 9×9×9 k-mesh) on 4 vCPUs, summing to 12 s.", "RPBE relaxation (2 atoms, 6×6×6 k-mesh, 5 steps): 5 s on 4 vCPUs (Intel Xeon).", "RPBE single point with band energies, 2 runs (2 atoms, 6×6×6 k-mesh): 1 s (bands at 2 k-points) and 2 s (bands at 45 k-points) on 4 vCPUs (Intel Xeon).", "Together these used 80 vCPU-seconds."]}}